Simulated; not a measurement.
{"material": "amorphous SiO₂/largely crystalline HfO₂ with an oxide layer of 50% Ra and 50% Yb", "family": "dipole layers between amorphous silica and largely crystalline hafnia", "design": {"dopant": "Yb", "codopant": "Ra", "share": 50}, "added_cations_1e14_per_cm2": {"Ra": 3.63, "Yb": 3.63}, "method": "Learned potentials made this structure. NEP89 quenched the two films, and PET-MAD relaxed them, and then, with every mass set to 25 u, melted the middle of the stack at 5000 K, held it at 3200 K for 4.5 ps, cooled it to 1400 K in 9 ps and then to 100 K, and relaxed it. r²SCAN in VASP at 420 eV (PAW, Γ point, dipole correction) then relaxed it for up to 12 steps, towards 0.12 eV/Å. Atoms tagged 0 stayed where the potentials put them, and those tagged 2 moved as one body. A threshold shift is the vacuum step of a blank, which is the same stack with a layer of HfO₂, less this stack's. The learned potential is poor for open 4f shells, so it melted Lu in place of Yb, and only the DFT relaxation tells the two apart. There Yb is trivalent, with its 4f electrons held in the core, so their levels are left out of the gap. Our DFT code has no PAW file of Eu, Gd or Yb with 4f in the core, so VASP calculated these cells. The undoped ones are our DFT code's.", "check_against_measurements": "This method missed its check: for six elements, differences between mean shifts were 0.32 V off, where 0.25 was allowed and predicting no change gives 0.44. That supports a large change's direction, and not its size. The other quantities are unchecked. No measured shift was compared for Ra. No measured shift was compared for Yb.", "limits": "There is no silicon channel, gate metal or fixed charge, and the layer was put at the interface by hand. The potentials have no explicit long-range electrostatics. PET-MAD's energies favour large dipoles more than r²SCAN's do, so it probably exaggerates differences between layers. The slab's free faces can set its gap. The melt's height is fixed by an assumed volume for each oxide, which the added thickness mostly repeats.", "note": "This is one small glass. Its step scatters from glass to glass by 0.6 to 1.2 V, depending on the layer, so only the mean of many is a prediction. A state's shares are of its weight inside VASP's PAW spheres, and another division would give other shares.", "zero_of_the_shifts": "The blank only adds HfO₂ to HfO₂, which should shift nothing, yet its vacuum step lies 0.26 ± 0.05 V from that of the stack with no layer, for an unknown cause. So the zero of these shifts is unsure by about that much, and those from the blank were mostly more negative than the measured ones.", "threshold_shift_of_all_cells_V": {"mean": -0.791, "standard_error": 0.085, "cells": 128, "mean_from_the_stack_with_no_layer": -0.526}, "r2SCAN": {"vacuum_step_hafnia_less_silica_eV": -0.782, "slab_gap_eV": 3.606, "highest_filled_state_shares": {"O": 0.88, "Si": 0.0, "Hf": 0.04, "Ra": 0.0, "Yb": 0.09}, "lowest_empty_state_shares": {"O": 0.22, "Si": 0.0, "Hf": 0.64, "Ra": 0.1, "Yb": 0.03}, "threshold_shift_V": -0.448, "largest_force_left_eV_per_angstrom": 0.826, "dopants": {"Ra": {"effective_coordination_number": 5.1, "oxygen_bond_angstrom": 2.805, "share_of_its_oxygens_on_Si": 0.16, "share_of_its_oxygens_on_Hf": 0.84}, "Yb": {"effective_coordination_number": 4.49, "oxygen_bond_angstrom": 2.17, "share_of_its_oxygens_on_Si": 0.46, "share_of_its_oxygens_on_Hf": 0.46}}, "Si_O_Si_bridges": 45, "oxygens_on_one_Si": 6, "O_O_bonds": 0}, "structure_from_the_learned_potentials": {"cell_angstrom": [10.5, 10.5, 30.0], "elements": "O Si O O Si Si O O O O O Si O Si O Si O O Si O O O O Si Si O Si O Si O Si O O O Si Si O O Si O O O Si O Si O Si Si Si O O O Si Si O O O Si O O O O O O O Si O O O O O O O O O Hf Hf O O O O O O O O Hf O O O O O O O Hf O O O O O O Hf Hf O O O O Hf O Hf Hf O O O Hf Hf O O O O Hf O O O Hf O Hf O O O Hf Hf Hf O Hf O Hf O Hf Hf Hf Hf O O Hf Ra Yb O O O O Ra O O O Ra O Yb Yb O Yb O Ra", "tags": "100000110010011000101101101111001010101110010001001100001110001000001010212211122222122112221212211112211111122111121221112122222222221111221111111111111111111111", "positions_angstrom": [[8.315, 9.488, 9.819], [5.124, 1.172, 6.4], [5.323, 3.706, 8.738], [8.865, 1.651, 6.103], [7.66, 2.62, 6.622], [10.136, 1.412, 7.073], [7.206, 5.281, 11.594], [6.179, 10.022, 11.483], [8.237, 4.099, 6.37], [4.528, 6.225, 8.744], [10.005, 9.905, 12.359], [8.641, 9.618, 8.23], [7.549, 8.554, 5.379], [2.879, 1.699, 13.052], [2.662, 3.188, 12.396], [0.167, 6.698, 8.764], [8.772, 8.165, 7.528], [3.753, 8.69, 9.205], [2.852, 9.981, 9.582], [9.89, 0.076, 7.952], [8.319, 3.179, 12.783], [4.495, 1.313, 12.701], [0.75, 8.021, 7.968], [0.371, 6.358, 11.771], [0.582, 0.127, 11.434], [2.434, 0.303, 8.264], [7.109, 8.926, 10.741], [7.7, 7.915, 11.89], [2.211, 4.077, 11.148], [3.423, 4.297, 10.149], [5.025, 7.752, 8.789], [9.002, 6.321, 5.56], [6.025, 1.865, 10.492], [10.246, 2.674, 8.102], [8.531, 4.265, 11.662], [6.013, 2.256, 8.935], [10.342, 1.243, 10.466], [3.163, 4.462, 7.341], [10.208, 2.696, 9.765], [0.98, 3.515, 10.32], [2.758, 1.612, 14.628], [3.552, 1.296, 6.02], [1.809, 5.321, 7.039], [1.757, 0.784, 12.349], [9.44, 5.14, 6.588], [1.423, 5.681, 8.592], [2.34, 0.419, 6.654], [6.83, 6.59, 12.489], [8.935, 7.883, 5.92], [7.305, 10.165, 7.506], [1.511, 9.65, 10.443], [5.262, 6.927, 12.742], [4.047, 4.688, 8.733], [1.264, 8.144, 6.419], [5.156, 1.198, 8.038], [0.493, 4.634, 6.318], [6.195, 7.932, 9.864], [5.145, 0.771, 11.313], [8.923, 3.584, 10.237], [9.471, 5.82, 8.066], [0.996, 1.225, 6.248], [10.416, 8.448, 5.515], [1.858, 5.616, 11.648], [2.024, 6.709, 6.172], [6.22, 2.295, 5.91], [6.49, 9.203, 6.457], [7.465, 2.416, 8.226], [5.609, 8.139, 7.313], [10.432, 6.993, 10.327], [2.268, 9.375, 6.132], [3.847, 0.407, 10.446], [5.518, 10.246, 5.723], [4.45, 5.072, 24.571], [2.633, 4.403, 17.343], [6.934, 10.32, 22.804], [8.409, 3.321, 24.191], [9.641, 6.856, 20.391], [8.449, 5.165, 20.323], [5.654, 8.65, 20.983], [1.685, 3.318, 22.805], [4.452, 8.57, 24.568], [6.932, 3.322, 22.808], [9.657, 3.329, 22.603], [4.453, 1.571, 24.568], [0.298, 10.441, 18.797], [5.82, 5.072, 23.098], [4.41, 10.323, 22.611], [8.131, 2.165, 20.022], [1.49, 6.863, 16.473], [1.685, 6.818, 22.807], [2.01, 1.566, 24.618], [9.704, 1.573, 24.557], [7.021, 1.482, 16.94], [0.571, 5.068, 23.09], [8.301, 8.473, 20.696], [7.264, 8.572, 24.619], [2.009, 5.065, 24.62], [5.338, 1.565, 20.902], [0.32, 8.577, 20.911], [8.12, 10.258, 18.838], [1.278, 1.591, 19.344], [0.574, 8.567, 23.088], [4.406, 6.823, 22.613], [3.292, 5.419, 19.901], [9.061, 5.399, 16.346], [8.62, 7.331, 18.521], [1.622, 4.802, 19.06], [7.518, 6.523, 13.973], [3.258, 5.9, 16.025], [0.575, 1.567, 23.087], [7.265, 1.57, 24.618], [5.56, 5.072, 21.001], [3.024, 0.643, 19.157], [6.703, 1.383, 18.901], [4.446, 3.467, 20.482], [2.01, 8.569, 24.619], [5.293, 5.66, 16.107], [6.934, 6.82, 22.809], [1.687, 10.318, 22.802], [10.015, 6.926, 16.958], [5.527, 10.194, 18.917], [2.971, 5.242, 14.287], [9.703, 5.073, 24.564], [9.454, 3.513, 20.565], [9.705, 8.569, 24.559], [8.41, 6.819, 24.192], [4.405, 3.326, 22.613], [9.657, 6.822, 22.603], [7.263, 5.07, 24.621], [3.155, 3.317, 24.197], [8.411, 10.319, 24.189], [5.822, 1.57, 23.097], [9.66, 10.321, 22.603], [3.157, 10.317, 24.194], [5.429, 3.036, 18.774], [6.915, 8.548, 19.136], [0.198, 1.488, 20.976], [4.415, 6.916, 20.516], [3.157, 6.817, 24.197], [5.823, 8.571, 23.096], [4.259, 10.19, 20.479], [0.463, 5.044, 20.954], [0.168, 3.27, 18.868], [9.561, 10.072, 20.415], [6.996, 5.122, 18.127], [9.174, 8.503, 13.641], [9.746, 5.275, 12.155], [3.761, 7.751, 15.095], [5.573, 7.039, 18.937], [6.661, 8.525, 17.032], [7.574, 3.908, 14.884], [3.226, 8.494, 20.052], [2.536, 3.071, 20.0], [7.37, 9.312, 14.539], [2.346, 9.039, 17.543], [9.673, 8.608, 15.876], [7.98, 9.971, 16.408], [3.09, 6.927, 13.174], [0.679, 7.386, 12.962], [5.971, 7.676, 15.155], [0.475, 6.478, 18.826], [4.172, 2.439, 16.377]]}, "structure_after_r2SCAN": {"cell_angstrom": [10.5, 10.5, 30.0], "elements": "O Si O O Si Si O O O O O Si O Si O Si O O Si O O O O Si Si O Si O Si O Si O O O Si Si O O Si O O O Si O Si O Si Si Si O O O Si Si O O O Si O O O O O O O Si O O O O O O O O O Hf Hf O O O O O O O O Hf O O O O O O O Hf O O O O O O Hf Hf O O O O Hf O Hf Hf O O O Hf Hf O O O O Hf O O O Hf O Hf O O O Hf Hf Hf O Hf O Hf O Hf Hf Hf Hf O O Hf Ra Yb O O O O Ra O O O Ra O Yb Yb O Yb O Ra", "tags": "100000110010011000101101101111001010101110010001001100001110001000001010212211122222122112221212211112211111122111121221112122222222221111221111111111111111111111", "positions_angstrom": [[8.299, 9.498, 9.812], [5.124, 1.172, 6.4], [5.323, 3.706, 8.738], [8.865, 1.651, 6.103], [7.66, 2.62, 6.622], [10.136, 1.412, 7.073], [7.35, 5.115, 11.839], [6.148, 9.967, 11.458], [8.237, 4.099, 6.37], [4.528, 6.225, 8.744], [9.992, 9.985, 12.282], [8.641, 9.618, 8.23], [7.549, 8.554, 5.379], [2.908, 1.796, 13.077], [2.594, 3.27, 12.404], [0.167, 6.698, 8.764], [8.772, 8.165, 7.528], [3.753, 8.69, 9.205], [2.885, 9.999, 9.579], [9.89, 0.076, 7.952], [8.699, 3.209, 13.259], [4.483, 1.354, 12.664], [0.75, 8.021, 7.968], [0.401, 6.416, 11.742], [0.667, 0.15, 11.472], [2.434, 0.303, 8.264], [7.127, 8.876, 10.744], [7.767, 7.815, 11.803], [2.202, 4.151, 11.116], [3.444, 4.271, 10.146], [5.025, 7.752, 8.789], [9.002, 6.321, 5.56], [6.054, 1.848, 10.487], [10.246, 2.674, 8.102], [8.683, 4.129, 11.959], [6.013, 2.256, 8.935], [10.548, 1.226, 10.404], [3.163, 4.462, 7.341], [10.236, 2.679, 9.79], [0.978, 3.588, 10.282], [2.94, 1.928, 14.674], [3.552, 1.296, 6.02], [1.809, 5.321, 7.039], [1.771, 0.801, 12.511], [9.44, 5.14, 6.588], [1.423, 5.681, 8.592], [2.34, 0.419, 6.654], [6.956, 6.518, 12.546], [8.935, 7.883, 5.92], [7.305, 10.165, 7.506], [1.63, 9.645, 10.545], [5.376, 6.848, 12.575], [4.047, 4.688, 8.733], [1.264, 8.144, 6.419], [5.156, 1.198, 8.038], [0.493, 4.634, 6.318], [6.197, 7.921, 9.846], [5.17, 0.762, 11.308], [8.934, 3.392, 10.489], [9.471, 5.82, 8.066], [0.996, 1.225, 6.248], [10.416, 8.448, 5.515], [1.899, 5.718, 11.533], [2.024, 6.709, 6.172], [6.22, 2.295, 5.91], [6.49, 9.203, 6.457], [7.465, 2.416, 8.226], [5.609, 8.139, 7.313], [10.379, 6.993, 10.305], [2.268, 9.375, 6.132], [3.873, 0.446, 10.418], [5.518, 10.246, 5.723], [4.434, 5.698, 24.07], [2.271, 5.066, 16.798], [6.918, 10.947, 22.302], [8.393, 3.947, 23.689], [9.616, 7.508, 19.939], [8.45, 5.862, 19.816], [5.702, 9.283, 20.501], [1.668, 3.944, 22.303], [4.436, 9.196, 24.066], [6.915, 3.948, 22.306], [9.641, 3.956, 22.102], [4.436, 2.197, 24.066], [0.265, 11.126, 18.279], [5.803, 5.698, 22.596], [4.394, 10.949, 22.109], [7.979, 3.18, 19.179], [1.814, 8.104, 16.394], [1.668, 7.444, 22.305], [1.994, 2.192, 24.116], [9.688, 2.199, 24.055], [6.97, 2.077, 16.413], [0.555, 5.694, 22.588], [8.319, 9.126, 20.265], [7.248, 9.198, 24.117], [1.993, 5.692, 24.118], [5.371, 2.224, 20.351], [0.34, 9.211, 20.444], [8.062, 11.015, 18.514], [1.259, 2.224, 18.866], [0.558, 9.193, 22.586], [4.39, 7.449, 22.111], [3.414, 6.043, 19.178], [9.761, 6.504, 15.742], [8.708, 8.122, 18.062], [1.607, 5.427, 18.687], [7.516, 6.75, 14.041], [3.13, 6.646, 15.845], [0.558, 2.193, 22.585], [7.249, 2.196, 24.116], [5.527, 5.644, 20.536], [2.98, 1.265, 18.83], [6.592, 2.043, 18.357], [4.457, 4.077, 19.89], [1.994, 9.195, 24.117], [5.051, 6.369, 16.023], [6.917, 7.447, 22.307], [1.671, 10.945, 22.3], [10.312, 8.014, 16.734], [5.454, 10.802, 18.408], [2.928, 5.723, 14.155], [9.687, 5.7, 24.062], [9.391, 4.165, 20.059], [9.688, 9.196, 24.057], [8.394, 7.445, 23.69], [4.388, 3.952, 22.111], [9.641, 7.448, 22.101], [7.246, 5.697, 24.12], [3.139, 3.943, 23.695], [8.395, 10.946, 23.687], [5.806, 2.196, 22.595], [9.644, 10.948, 22.101], [3.141, 10.943, 23.693], [5.331, 3.698, 18.115], [6.937, 9.231, 18.709], [0.088, 2.136, 20.464], [4.504, 7.498, 19.984], [3.14, 7.443, 23.695], [5.806, 9.198, 22.594], [4.22, 10.743, 19.992], [0.43, 5.621, 20.492], [0.116, 3.898, 18.326], [9.6, 10.692, 19.92], [7.279, 5.747, 17.427], [9.227, 8.563, 13.601], [9.928, 5.232, 12.218], [3.838, 8.312, 14.501], [5.857, 7.544, 18.576], [6.6, 9.221, 16.596], [10.47, 4.077, 15.174], [3.323, 9.046, 19.562], [2.497, 3.729, 19.593], [7.376, 9.563, 14.125], [3.114, 10.306, 16.479], [9.766, 9.552, 15.539], [7.869, 10.66, 15.832], [3.262, 7.198, 12.832], [0.644, 7.517, 12.849], [5.996, 8.071, 14.87], [0.501, 7.084, 18.473], [4.884, 3.678, 15.297]]}, "run_times": ["melt and quench of 2 cells with the learned potential PET-MAD, 64 runs (162 atoms): 2,057 to 6,083 s each on 4 vCPUs (AMD EPYC, Intel Xeon).", "r²SCAN relaxation in VASP, 128 runs (162 atoms): 1,213 to 7,098 s each on 16 vCPUs (AMD EPYC, Intel Xeon).", "HSE06 single point in VASP, 4 runs (162 atoms): 1,849 to 2,240 s each on 16 vCPUs (AMD EPYC, Intel Xeon)."]}